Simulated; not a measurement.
{"formula": "UAu2", "space_group": "P6/mmm", "property": "altermagnetism and spin splitting", "method": {"name": "r²SCAN", "program": "dft", "known_error": "Its classing of a given order agreed with a second analysis for all 137 antiferromagnets in our tests, so it is as sure as the calculated order and structure."}, "notes": ["These values belong to the calculated collinear order, which may well not be the real one, and another order would have others.", "The values leave out spin–orbit coupling.", "The remaining notes are on the crystal's structure and ground state.", "A measured crystal that otherwise matches it is reported with a distortion to a lower symmetry, which the calculated one lacks.", "A partly filled 5f shell has several states in r²SCAN, and a calculation can end in one that is up to 0.1 eV per atom above the lowest, with another gap and another ranking of the magnetic orders. In our tests, r²SCAN's volumes for metals with moments on uranium ran from 4% too small to 7% too large.", "The moments on uranium are the spins alone, without the orbital moment, which opposes the spin and is usually as large or larger. The real moments on uranium, and their order, may be quite different, and in many such metals they vanish.", "DFT can miss strong correlation in the 5f bands of uranium, so the real states at the Fermi level may be quite different.", "r²SCAN can give a metal moments that are too large, or that the real one lacks, and can choose the wrong order."], "caution": "The crystal's structure or ground state is in some doubt; see the notes after the results.", "values": {"is_altermagnet": false, "largest_spin_moment_within_a_sphere_μB": 2.39}, "measured": ["Measured: ordered moment 1 μB (for U, 2 K, magnetometry and neutron diffraction)."], "structure": {"cell": {"a": 4.795, "c": 3.152}, "sites": [["U", "1a", 0, 0, 0], ["Au", "2d", "1/3", "2/3", 0.5]], "relaxed_in": "r²SCAN", "starting_structure": "a measured one from the Crystallography Open Database"}, "ground_state": {"method": "r²SCAN", "program": "dft", "energy_above_hull_meV_per_atom": 0, "magnetic_order": "antiferromagnetic"}, "notes_on_the_results": {"notes": ["In the calculated order, spins are parallel out to 3.15 Å, and opposed in 2/3 of the U–U pairs at 4.79 Å and in 2/3 at 5.74 Å. The real crystal's pattern can be another.", "It isn't an altermagnet, since a translation takes one spin's atoms to the other's, which makes the two spins' bands the same at every k-point. None of the orders that were searched is one.", "The remaining notes are on the crystal's structure and ground state.", "The crystal's relaxation began in space group P-3m1 with 3 atoms in the primitive cell, and ended within 0.03 Å of the higher symmetry of space group P6/mmm.", "In its magnetic order, a distortion strains the crystal by up to 0.3%, which is averaged out in the structure that is given."]}}